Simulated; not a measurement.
{"formula": "CaH2", "space_group": "Pnma", "property": "spin–orbit splittings at the band edges", "method": {"name": "r²SCAN with spin–orbit coupling", "program": "our DFT code", "known_error": "In our tests on 11 semiconductors with no atom heavier than tellurium, r²SCAN's split-off energies were typically 5% under the measured ones (in Carrier and Wei, arXiv:cond-mat/0403409), while its gaps are usually too narrow, and its spin splittings have had only one test against measurement (Sakano et al., arXiv:1205.3005)."}, "notes": ["The bands, and so the gap, were made self-consistent with spin–orbit coupling, with no atom moved.", "The crystal has an inversion, which with time reversal keeps every level twofold, so no band's spins are split.", "Coordinates of k are in the reciprocal axes of the conventional cell.", "The remaining notes are on the crystal's structure and ground state.", "The gap in r²SCAN is typically 20 to 30% too narrow, by our tests."], "caution": "The crystal's structure or ground state is in some doubt; see the notes after the results.", "structure": {"cell": {"a": 5.888, "b": 3.555, "c": 6.759}, "sites": [["Ca", "4c", 0.2392, 0.25, 0.1111], ["H", "4c", 0.3557, 0.25, 0.4278], ["H", "4c", 0.4737, 0.25, 0.8238]], "relaxed_in": "r²SCAN", "starting_structure": "a measured one from the Crystallography Open Database"}, "values": {"r²SCAN_gap_without_the_coupling_eV": 3.51, "r²SCAN_gap_with_the_coupling_eV": 3.51, "valence_top_at": "near k = (0.33, 0, 0)", "conduction_bottom_at": "near k = (0.43, 0.37, 0)", "valence_spin_splitting_meV": 0, "valence_spin_splitting_coefficient_α_eV_Å": 0, "conduction_spin_splitting_meV": 0, "conduction_spin_splitting_coefficient_α_eV_Å": 0}, "ground_state": {"method": "r²SCAN", "program": "our DFT code", "energy_above_hull_meV_per_atom": 0, "magnetic_order": "none"}, "notes_on_the_results": {"notes": ["Without the coupling, neither edge is a threefold level that lies clear of the other bands, so no split-off energy is given.", "The remaining notes are on the crystal's structure and ground state.", "Only estimates put some other structures of this formula higher, so one may still be lower. They rest partly on a stored DFT result in VASP's r²SCAN, shifted by a fit to the scale of our DFT code's r²SCAN, and partly on a structure that a learned potential relaxed, and DFT didn't."]}, "run_times": {"this_property": ["Our DFT code, r²SCAN+SOC single point with band energies (12 atoms, 60 k-points, with a search for the band edges over many further k-points): 6 s on 16 vCPUs (AMD EPYC)."]}}